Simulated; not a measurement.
{"property": "formation energy and charge levels of a defect in a 2D semiconductor or insulator", "host": "monolayer InSe (GaSe type)", "formula": "InSe", "defect": "the atoms of OH on a site of Se", "symbol": "OH_Se", "series": ["Groups on a site of Se, in monolayer InSe, with what is put in changing", "Monolayers with OH on the site of an anion, with the host changing"], "method": "Plane-wave PAW DFT in our DFT code, on a free-standing monolayer that repeats only in its plane, with no symmetry and no vibrations. r²SCAN+rVV10 made 91 rough relaxations in a cell of 36 sites at one k-point, from different sites, remade bonds, random moves and net spins, and from the lowest neutral shapes among 120 relaxations in the learned potential PET-MAD and in another. r²SCAN+rVV10 relaxed the lowest few at each charge in the main cell of 144 sites at Γ, and HSE06, which has no dispersion here, relaxed the lowest few of those, and each charge's shape at the next. r²SCAN+rVV10 also tried HSE06's lowest. rev-vdW-DF2 relaxed only r²SCAN+rVV10's lowest, or failing that HSE06's. Each of these three functionals has its own lattice, which is held. Forces were brought under 0.025 eV/Å. The charges from −2 to +2 were tried. The screened hybrid is a single point on HSE06's structure. It is r²SCAN with a share of exact exchange that follows the sheet's calculated screening, from 14% at short range to 100% at long range. Spin–orbit coupling is only in the values that name it, which are single points with any moment along the normal. Each listed charge's lowest state in the main cell was tested by our DFT code's search for lower electronic states. A charged cell is corrected to a lone defect by our own form of the dielectric-slab correction (after Komsa and others, Phys. Rev. X 4, 031044), with r²SCAN+rVV10's static polarisabilities and the far atoms' potentials.", "lab_check_and_known_error": "This kind missed its lab check for levels, sites and ionisation energies, and passed it for the type of doping. The levels were measured by tunnelling in Mo and W dichalcogenides on substrates, while these sheets are free, and are themselves uncertain by 0.1 to 0.35 eV. With spin–orbit shifts added, HSE06's one-electron levels missed 21 measured depths by 0.30 eV on average (14% of the gap, against a mark of 10%), mostly by being shallower, and ordered 87% of clearly different pairs rightly. Its charge transition levels missed 12 by 0.29 eV (15%), the screened hybrid's by 0.27 (14%), and both ordered only 55% rightly. HSE06 had the measured type of doping in 24 of 26 cases, and the site, shape or spin in 10 of 14, some of them measured on thicker crystals, and two hosts' ionisation energies missed by 3% on average. Before doubtful measurements were set aside those were 25 of 29, 10 of 15 and, for three hosts, 6%. No formation energy was checked against a measurement. In r²SCAN+rVV10, and mostly in Mo and W dichalcogenides, a cell about twice as large moved formation energies and levels by 0.02 eV on average (under 1% of the mean energy or gap), though a shallow carrier's can move by 0.2. In that functional VASP repeated 49 formation energies to 0.02 eV on average (0.7% of their mean size), and 99 levels to under 0.01 eV (0.3% of the gap). In 59 cases from across this kind, a search with three times the starts found an HSE06 state that was over 0.1 eV lower (4% of a typical gap) at 10 of 195 charges, by up to 0.85 eV, though at none in a Mo or W dichalcogenide.", "definitions": "A defect counts as named while its guests stay near their sites and no other atom leaves its own by most of a bond. Other defects of the same atoms, such as swaps, weren't searched in full. Charge transition levels are thermodynamic, between the lowest shapes and spins found at each charge, and include the weakly screened energy of charging a sheet in vacuum. Of the band gaps, only the screened hybrid's and G₀W₀'s have that energy too, so a level just beyond another method's edge (a negative depth) can be inside a free sheet's gap. The screened hybrid's depths can be a few tenths of an eV too large, as its gap is mostly wider than G₀W₀'s and lacks spin–orbit coupling. A substrate or a dielectric would narrow the gap, and make donors and acceptors shallower. A carrier spreads over the cell if its mean weight on the outer half of the atoms is over 60% of that on all. A charge that is only such a carrier isn't counted, and a method that doesn't hold a charge has no value for its levels. A defect that is positive at mid-gap acts as a donor, and one that is negative as an acceptor, while a neutral one may still be a deep trap. There two charges are given where a level lies within 0.1 eV, and a neutral defect's spread carrier counts as given up. The screening length is 2π times the in-plane polarisability. One-electron levels are Kohn–Sham eigenvalues above that method's valence band, aligned by the far atoms with no charge correction. They're among the ten bands on either side of the last filled one, less those that spread over the cell. Without spin or spin–orbit coupling each holds two electrons. HSE06's solid reservoirs have r²SCAN+rVV10's cells, which are scaled to its own minimum unless they hold layers, chains or molecules. In a limit that is rich in one of the host's elements, the monolayer sets the other's, and no further compound is considered. A method in which the monolayer is unstable against its elements has no such limits. Heights count from the bent sheet, and nearest atoms are in Å from the defect's middle, with z along the normal. Moments are Hirshfeld's. A small v is a vacancy.", "notes": ["OH_Se(0) is counted, in r²SCAN+rVV10 and the runs that start from it, with another shape. There: One O lies 0.52 Å inwards from a site of Se, with 1 H at 0.98 Å and 3 In at 2.34 Å. One H lies 0.46 Å outwards from a site of Se, with 1 O at 0.98 Å.", "At the charge +2, r²SCAN+rVV10 didn't hold a further hole at the defect.", "At the charge -2, r²SCAN+rVV10 didn't hold a further electron at the defect."], "host_values": {"lattice_constants_Å": {"HSE06": [4.039], "r²SCAN+rVV10": [4.007], "rev-vdW-DF2": [4.049]}, "bonds_in_HSE06_Å": {"In–Se": [2.65], "In–In": [2.8]}, "band_gap_eV": {"HSE06": 2.27, "screened hybrid": 3.18, "r²SCAN+rVV10": 2.07, "rev-vdW-DF2": 1.46, "r²SCAN+rVV10 with spin–orbit coupling": 2.05, "G₀W₀ from r²SCAN, on HSE06's structure": 3.02}, "valence_band_from_the_vacuum_eV": {"HSE06": -6.43, "screened hybrid": -6.95, "r²SCAN+rVV10": -6.27, "rev-vdW-DF2": -6.16, "r²SCAN+rVV10 with spin–orbit coupling": -6.24}, "static_screening_length_in_r²SCAN+rVV10_Å": 40.1, "carriers_trapped_by_the_perfect_sheet": {"about": "In the same cells and methods, the sheet with no defect was searched for a pair of holes or of electrons that traps itself, from joined atoms and broken bonds, and in HSE06 for a single carrier, from a few distortions. A positive depth means that they are lower trapped than in the band, and a negative one that the state is metastable. No barrier to trapping was calculated, and none of this was checked against a measurement.", "states": [{"carriers": "a hole", "structure_in_HSE06": "No bond is made or broken. The largest moment is 0.09 μB, on Se.", "transition": "(+1/0)", "above_the_valence_band_eV": {"HSE06": -0.24, "screened hybrid": 0.2}}, {"carriers": "two holes", "structure_in_HSE06": "One In lies 1.09 Å outwards from a site of In, with 3 Se at 2.52 Å. One In lies 1.09 Å outwards from a site of In, with 3 Se at 2.52 Å. Those two sites are 2.80 Å apart, one above the other.", "transition": "(+2/0)", "above_the_valence_band_eV": {"HSE06": -0.41, "screened hybrid": -0.05, "r²SCAN+rVV10": -0.74}}]}, "formation_energy_eV_per_formula_unit": {"HSE06": -1.29, "r²SCAN+rVV10": -1.2, "rev-vdW-DF2": -0.89}}, "formation_energy_when_neutral_eV": {"caution": "Some of these results are doubtful; see the notes after them.", "from O₂ gas, H₂ gas and solid Se (P3_121)": {"HSE06": -0.33, "r²SCAN+rVV10": -0.6, "rev-vdW-DF2": -1.01}, "on the two limits": "They are lower bounds, since a guest's own compounds with the host's elements may form first, which can raise them by several eV.", "In-rich, with O from O₂ gas and H from H₂ gas": {"HSE06": -1.62, "r²SCAN+rVV10": -1.8, "rev-vdW-DF2": -1.9}, "Se-rich, with O from O₂ gas and H from H₂ gas": {"HSE06": -0.33, "r²SCAN+rVV10": -0.6, "rev-vdW-DF2": -1.01}, "notes_on_the_results": {"caution": ["At the charge 0, r²SCAN+rVV10 has another shape or spin than HSE06, and rev-vdW-DF2 starts from that."]}}, "charge_with_the_Fermi_level_at_mid_gap": {"HSE06": "+1", "screened hybrid": "+1", "r²SCAN+rVV10": "+1", "rev-vdW-DF2": "+1"}, "charges_stable_within_the_gap": {"HSE06": [1, 0, -1], "screened hybrid": [1, 0, -1]}, "charge_transition_levels": [{"transition": "(+1/0)", "caution": "Some of these results are doubtful; see the notes after them.", "from_the_vacuum_eV": {"HSE06": -4.8, "screened hybrid": -4.88, "r²SCAN+rVV10": -4.81, "rev-vdW-DF2": -5.17, "r²SCAN+rVV10 with spin–orbit coupling": -4.81}, "above_the_valence_band_eV": {"HSE06": 1.64, "screened hybrid": 2.07, "r²SCAN+rVV10": 1.46, "rev-vdW-DF2": 0.99, "r²SCAN+rVV10 with spin–orbit coupling": 1.43}, "below_the_conduction_band_eV": {"HSE06": 0.63, "screened hybrid": 1.11, "r²SCAN+rVV10": 0.62, "rev-vdW-DF2": 0.47, "r²SCAN+rVV10 with spin–orbit coupling": 0.62}, "notes_on_the_results": {"caution": ["At the charge 0, r²SCAN+rVV10 has another shape or spin than HSE06, and rev-vdW-DF2 starts from that."]}}, {"transition": "(0/-1)", "caution": "Some of these results are doubtful; see the notes after them.", "from_the_vacuum_eV": {"HSE06": -4.49, "screened hybrid": -4.55, "r²SCAN+rVV10": -4.53, "rev-vdW-DF2": -4.46, "r²SCAN+rVV10 with spin–orbit coupling": -4.53}, "above_the_valence_band_eV": {"HSE06": 1.95, "screened hybrid": 2.4, "r²SCAN+rVV10": 1.74, "rev-vdW-DF2": 1.69, "r²SCAN+rVV10 with spin–orbit coupling": 1.71}, "below_the_conduction_band_eV": {"HSE06": 0.32, "screened hybrid": 0.78, "r²SCAN+rVV10": 0.33, "rev-vdW-DF2": -0.23, "r²SCAN+rVV10 with spin–orbit coupling": 0.34}, "notes_on_the_results": {"caution": ["At the charge 0, r²SCAN+rVV10 has another shape or spin than HSE06, and rev-vdW-DF2 starts from that."]}}], "agreement_of_the_methods": "HSE06, r²SCAN+rVV10 and rev-vdW-DF2 agree on the sign of the formation energy from the elements, and span 0.68 eV, or 67% of the largest. HSE06, screened hybrid, r²SCAN+rVV10 and rev-vdW-DF2 agree on its charge at mid-gap. From the vacuum, the 4 functionals' (+1/0) levels span 0.37 eV, or 16% of HSE06's gap. From the vacuum, the 4 functionals' (0/-1) levels span 0.09 eV, or 4% of HSE06's gap.", "states": [{"charge": 1, "method": "HSE06", "net_spin_μB": 0, "structure": "One O lies 0.65 Å inwards from a site of Se, with 1 H at 0.97 Å and 3 In at 2.39 Å. One H lies 0.32 Å outwards from a site of Se, with 1 O at 0.97 Å. The sheet bends by 0.1 Å across the cell.", "Bader_charges_e": ["O -1.27", "H +0.58"], "one_electron_levels_in_the_gap_eV": {"HSE06": ["2.05: empty, 46% on In, 46% on Se"], "r²SCAN+rVV10 with spin–orbit coupling": ["1.76 (×2): empty"]}, "charge_correction_eV": 0.69, "nearest_atoms": ["O 0.00 0.00 1.86", "H 0.00 0.00 2.82", "In 0.00 -2.28 1.16", "In -1.98 1.14 1.16", "In 1.98 1.14 1.16", "Se -1.96 3.38 2.55", "Se 1.95 -3.38 2.55", "Se 3.91 0.01 2.55", "Se 1.96 3.38 2.55", "Se -3.90 0.00 2.55", "Se -1.95 -3.38 2.55"]}, {"charge": 0, "method": "HSE06", "net_spin_μB": 1, "structure": "One O lies 0.36 Å inwards and 0.67 Å sideways from a site of Se, with 1 H at 0.97 Å and 2 In at 2.20 Å. From it, that site's other neighbours are 1 In at 3.02 Å. One H lies 0.58 Å outwards and 0.89 Å sideways from a site of Se, with 1 O at 0.97 Å.", "largest_moments_μB": ["In 0.33", "In 0.13", "Se 0.07", "Se 0.07"], "Bader_charges_e": ["O -1.28", "H +0.58"], "one_electron_levels_in_the_gap_eV": {"HSE06": ["1.40: up, filled, 59% on In, 33% on Se, 7% on O", "2.09: down, empty, 50% on In, 45% on Se"], "r²SCAN+rVV10 with spin–orbit coupling": ["1.70: filled", "1.84: empty"]}, "nearest_atoms": ["O -0.09 0.05 2.23", "H 0.09 -0.05 3.17", "In -0.59 -1.88 1.32", "In 1.33 1.45 1.32", "In -2.59 1.50 1.32", "Se 1.36 -3.11 2.62", "Se 3.37 0.38 2.62", "Se 1.28 3.77 2.61", "Se -2.62 -2.99 2.61", "Se -4.68 0.42 2.61", "Se -2.71 3.85 2.61"], "next_states_found": [{"higher_by_eV": {"HSE06": 0.04}, "net_spin_μB": 1, "structure": "One O lies 0.54 Å inwards from a site of Se, with 1 H at 0.97 Å and 3 In at 2.35 Å. One H lies 0.44 Å outwards from a site of Se, with 1 O at 0.97 Å."}]}, {"charge": -1, "method": "HSE06", "net_spin_μB": 0, "structure": "One O lies 0.98 Å sideways from a site of Se, with 1 H at 0.96 Å and 2 In at 2.14 and 2.23 Å. From it, that site's other neighbours are 1 In at 3.26 Å. One H lies 0.67 Å beyond the sheet's outer plane of atoms, leaning from its nearest atom, with 1 O at 0.96 Å. Of the host's atoms, these have drawn together: In–In from 4.04 to 3.00 Å.", "Bader_charges_e": ["O -1.26", "H +0.57"], "one_electron_levels_in_the_gap_eV": {"HSE06": ["0.05: filled, 66% on Se, 34% on In", "0.14: filled, 65% on Se, 35% on In", "1.12: filled, 59% on In, 36% on Se"], "r²SCAN+rVV10 with spin–orbit coupling": ["0.05 (×2): filled", "0.14 (×2): filled", "1.06 (×2): filled"]}, "charge_correction_eV": 0.66, "nearest_atoms": ["O -0.28 0.18 2.64", "H 0.28 -0.18 3.34", "In -1.46 -1.33 1.49", "In 0.89 1.50 1.45", "In -3.12 1.17 1.38", "Se 2.97 0.41 2.66", "Se 0.67 -2.97 2.60", "In 2.78 -1.94 1.43", "Se -3.21 3.66 2.57", "Se 0.79 3.85 2.66", "Se -3.27 -2.98 2.68"], "next_states_found": [{"higher_by_eV": {"HSE06": 0.07}, "net_spin_μB": 0, "structure": "One O lies 0.05 Å outwards and 0.98 Å sideways from a site of Se, with 1 H at 0.97 Å and 2 In at 2.18 Å. From it, that site's other neighbours are 1 In at 3.16 Å. One H lies 0.71 Å beyond the sheet's outer plane of atoms, leaning from its nearest atom, with 1 O at 0.97 Å. Around a taken site of Se, In–In has closed from 4.04 to 3.42 Å and In–In has closed from 4.04 to 3.45 Å."}, {"higher_by_eV": {"HSE06": 0.1}, "net_spin_μB": 0, "structure": "One O lies 0.06 Å inwards and 1.07 Å sideways from a site of Se, with 1 H at 0.96 Å and 2 In at 2.13 and 2.25 Å. From it, that site's other neighbours are 1 In at 3.36 Å. One H lies 0.53 Å outwards and 0.50 Å sideways from a site of Se, with 1 O at 0.96 Å. Of the host's atoms, these have drawn together: In–In from 4.04 to 3.03 Å."}]}], "lowest_neutral_shapes_of_the_search": [{"method": "r²SCAN+rVV10, roughly, in the small cell", "above_the_lowest_eV": 0.0, "net_spin_μB": 1, "structure": "One O lies 0.31 Å inwards and 0.65 Å sideways from a site of Se, with 1 H at 0.97 Å and 2 In at 2.20 and 2.22 Å. From it, that site's other neighbours are 1 In at 2.96 Å. One H lies 0.61 Å outwards and 0.95 Å sideways from a site of Se, with 1 O at 0.97 Å."}, {"method": "r²SCAN+rVV10, roughly, in the small cell", "above_the_lowest_eV": 0.13, "net_spin_μB": 1, "structure": "One O lies 0.34 Å inwards and 0.82 Å sideways from a site of Se, with 1 H at 0.97 Å and 2 In at 2.17 Å. From it, that site's other neighbours are 1 In at 3.27 Å. One H lies 0.09 Å outwards and 0.06 Å sideways from a site of Se, with 1 O at 0.97 Å."}, {"method": "r²SCAN+rVV10, roughly, in the small cell", "above_the_lowest_eV": 1.0, "net_spin_μB": 1, "structure": "One O lies 0.71 Å inwards and 0.05 Å sideways from a site of Se, with 3 In at 2.14 (×2) and 2.16 Å. One H lies 0.09 Å from the sheet's middle plane, leaning from its nearest atom, with 1 In at 2.03 Å. Around a taken site of Se, In–In has closed from 4.01 to 3.48 Å."}, {"method": "r²SCAN+rVV10, roughly, in the small cell", "above_the_lowest_eV": 1.2, "net_spin_μB": 1, "structure": "One O lies 0.73 Å inwards and 0.07 Å sideways from a site of Se, with 3 In at 2.13 and 2.17 (×2) Å. One H lies 1.17 Å beyond the sheet's outer plane of atoms, leaning from its nearest atom, with 1 Se at 1.50 Å. Of the host's atoms, these have drawn apart: In–Se from 2.64 to 3.20 Å."}], "run_times": ["r²SCAN+rVV10 single point in our DFT code (36 atoms): 12 s on 4 vCPUs (AMD EPYC).", "r²SCAN+rVV10 rough relaxations of the search, up to eight in turn, in our DFT code, 17 runs (37 atoms): 80 to 1,460 s each on 4 vCPUs (AMD EPYC, Intel Xeon).", "relaxations with a learned potential, and not DFT (37 atoms): 21 s on one shared H100.", "relaxations with the learned potential PET-MAD, and not DFT (37 atoms): 170 s on 16 vCPUs (AMD EPYC).", "r²SCAN+rVV10 single point in our DFT code, 4 runs (144 to 145 atoms): 93 to 146 s each on 16 vCPUs (AMD EPYC).", "r²SCAN+rVV10 relaxation in our DFT code, in which at least one calculation stopped for want of memory, 7 runs (145 atoms): 91 to 309 s each on 16 vCPUs (AMD EPYC, Intel Xeon).", "r²SCAN+rVV10 relaxation in our DFT code, 3 runs (145 atoms): 164 to 806 s each on 60 vCPUs (AMD EPYC, Intel Xeon).", "r²SCAN+rVV10 relaxation in our DFT code, 4 runs (145 atoms): 221 to 502 s each on 16 vCPUs (AMD EPYC).", "r²SCAN+rVV10 relaxation in our DFT code, 4 runs (145 atoms): 23 to 45 s each on one H200.", "HSE06 single point in our DFT code (144 atoms): 19 s on one H100.", "HSE06 relaxation in our DFT code, 9 runs (145 atoms): 20 to 41 s each on one H200.", "HSE06 search for a lower electronic state in our DFT code, 3 runs (145 atoms): 67 to 95 s each on one H200.", "r²SCAN+rVV10 search for a lower electronic state in our DFT code, in which at least one calculation stopped for want of memory, 4 runs (145 atoms): 97 to 305 s each on 16 vCPUs (AMD EPYC).", "r²SCAN+rVV10 search for a lower electronic state in our DFT code, 3 runs (145 atoms): 18 to 22 s each on one H200.", "screened hybrid single point in our DFT code (144 atoms): 60 s on one H200.", "screened hybrid single point with a search for a lower electronic state in our DFT code, 3 runs (145 atoms): 88 to 213 s each on one H200.", "rev-vdW-DF2 single point in our DFT code (144 atoms): 96 s on 16 vCPUs (AMD EPYC).", "rev-vdW-DF2 relaxation with a search for a lower electronic state in our DFT code, 3 runs (145 atoms): 203 to 827 s each on 16 vCPUs (AMD EPYC).", "r²SCAN+rVV10 spin–orbit single point in our DFT code (144 atoms): 19 s on one H200.", "r²SCAN+rVV10 spin–orbit single point with a search for a lower electronic state in our DFT code, 3 runs (145 atoms): 20 to 66 s each on one H200.", "HSE06 search for a lower electronic state in our DFT code, in which at least one calculation stopped for want of memory, 2 runs (145 atoms): 583 to 983 s each on 16 vCPUs (Intel Xeon).", "HSE06 search for a lower electronic state in our DFT code, 2 runs (145 atoms): 1,608 to 3,988 s each on 60 vCPUs (AMD EPYC, Intel Xeon).", "r²SCAN+rVV10 search for a lower electronic state in our DFT code (145 atoms): 40 s on one H100.", "r²SCAN+rVV10 single point in our DFT code, in which at least one calculation stopped for want of memory (145 atoms): 91 s on 16 vCPUs (AMD EPYC).", "r²SCAN+rVV10 single point in our DFT code (145 atoms): 17 s on one H200."]}